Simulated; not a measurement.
{"film": "amorphous In–Ga–Zn oxide (In:Ga:Zn = 1:2:1)", "defect": "an oxygen vacancy", "method": "Plane-wave PAW DFT in VASP 6.6.1, with the potentials In_d, Ga_d_GW, Zn, O and H, at 450 eV, in a periodic amorphous cell of about 72 metal atoms, made self-consistent at the one k-point (¼, ¼, ¼). Each run begins with a rough one in PBEsol, which in a charged cell gives a BRMIX warning, as it starts from neutral atoms. Every run is a single point at a structure that r²SCAN relaxed in our DFT code, in a cell that a learned potential had quenched. A defect's structure is a minimum from a search about one site. It needn't be the lowest there, nor its charge the stable one. The cell has one defect for about 100 O, and a uniform background cancels any charge. Its O are matched to the perfect film's by the least movement, which also names any vacant site, and a distance from the defect is from the nearest of that site and its H. r²SCAN and LAK are meta-GGAs, and HSE06 is a screened hybrid. A shift is a core electron's binding energy, as XPS sees it, less its element's mean in the perfect cell. An initial-state shift has no hole, and is that of the depth of r²SCAN's 1s level, for the metals too. A shift with the hole comes from the cost in total energy of taking an electron from one atom's O 1s, In 3d, Ga 2p or Zn 2p shell and out of the cell, while the valence electrons relax, without spin, and the atoms and the other core electrons are held. That cost less the 1s level's depth is set against its mean over eight O, or two atoms of that metal, drawn at random from the perfect cell, and the difference is added to the initial-state shift. A defect's cell is aligned with the perfect one on the levels of the half of the atoms that lie furthest from the defect. The atoms described are any hydroxyl's O, the nearest metal to any H on metal and, where electrons are trapped, the nearby metal or pair of metals whose spheres gain most s electrons in r²SCAN. Beside an H, those must also match the metals that hold the electrons in our DFT code. If that leaves no O or no metal, the most changed one is added, which is that within 4 Å whose 1s level the defect moves most, up or down. In, Ga and Zn count as bonded to O within 2.65, 2.35 and 2.5 Å, and to H within 2.45, 2.2 and 2.25, and H to O within 1.3.", "film's_making": "The film is modelled by 8 cubic, periodic and stoichiometric cells of 171 atoms, with no surface and no hydrogen of their own. A learned potential cooled each from a melt, at 10 K/ps from 1,900 to 700 K, at no pressure. r²SCAN relaxed the cells to zero pressure, though a cube keeps a shear stress of about 1 GPa, and aged them: it put a vacancy (neutral, and +2) or a proton at each O, or a hydride beside each metal atom, relaxed, undid that and relaxed again, and kept any form that was over 0.04 eV lower with no O–O or metal–metal bond. A wider search can still find lower ones. A sputtered or ALD film isn't made so, and its structure may differ.", "known_errors": "An initial-state shift can have the wrong sign beside a defect: in our first 450 or so defects, r²SCAN's hole added 0.4 to 1.0 eV at a hydroxyl, and took 0.3 to 1.0 eV from a metal with trapped electrons, 0.2 ± 0.1 from a hydride's metal and 0.1 ± 0.2 from an O beside a vacancy. Beside a charged defect that was alone, with no free carriers, the shifts would be roughly 0.2 eV higher for each positive charge and lower for each negative one, which can be 100% of them, and that isn't added. The few drawn atoms leave the zero of the shifts with a hole unsure by about 0.04 eV, or 8% of a shift of 0.5 eV. In five defects' cells, a cutoff of 600 eV or four k-points moved r²SCAN's shifts by at most 0.01 eV, or 2% of their mean size. Between gases, such shifts were within about 5% of those of PySCF with all electrons, though each metal had only two or three gases. No larger cell was tried, and no second code has repeated a film.", "lab_check": "Against hydroxyls' measured O 1s shifts in eight crystalline hydroxides and oxyhydroxides, r²SCAN's were 14% (0.16 eV) off on average, mostly too small, which passes our bar of 25%. LAK's and HSE06's were 12% off. In amorphous InGaZnO₄, ZnGa₂O₄ and ZnAl₂O₄, seven separations of O 1s from a metal's line, less the same in that metal's own oxide, were 92% (0.23 eV) off in r²SCAN, which misses that bar, though the sources themselves scatter by 0.1 to 0.3 eV. The shifts of metal–metal bonds in GaSe and InSe had the right sign and were 33% too small, but are too few for a test. No shift at a vacancy or a hydride was checked.", "series": "XPS shifts: oxygen vacancies in amorphous In–Ga–Zn oxide (In:Ga:Zn = 1:2:1)", "cell": {"name": "cell 7, site 89", "atoms_with_no_defect": "In18 Ga36 Zn18 O99", "side_Å": 12.81, "film's_density_g/cm³": 5.66}, "charge": "0", "metals_about_the_vacant_site_in_the_perfect_film": "In2Ga", "atoms_within_4_Å_of_the_defect_or_described_below,_by_their_numbers_in_this_cell,_xyz_in_Å": "the vacant site: 0.00 0.00 0.00; Zn 54: 0.02 -1.23 0.92; Ga 28: 1.60 0.64 0.37; In 12: -1.79 0.84 1.03; In 16: -0.09 -1.29 -2.04; O 91: -1.97 -1.45 0.97; O 164: 0.36 -2.63 -0.37; O 146: 2.10 1.90 -0.93; O 159: 1.41 2.06 1.66; O 89: -0.18 0.67 -3.01; O 74: -2.28 -1.21 -1.70; O 109: 2.07 -0.97 -2.11; O 169: -2.55 1.81 -0.70; O 130: 3.16 -0.34 0.77; O 95: 1.13 -2.27 2.17; O 167: -1.27 1.54 2.87; In 6: -1.68 2.09 -2.61; Ga 29: -2.92 -2.36 -0.39; Zn 64: 3.61 -1.24 -0.90", "atoms": [{"line": "O 1s of atom 89", "is": "the most changed O within 4 Å", "neighbours_(and_how_many_O_each_metal_has)": "Ga at 1.82 Å (4 O), In at 2.11 Å (5 O), In at 2.18 Å (5 O)", "from_the_defect_Å": 3.09, "in_the_perfect_film": "Ga at 1.80 Å (4 O), In at 2.09 Å (5 O), In at 2.25 Å (6 O)", "moved_from_there_Å": 0.04, "initial-state_shift_in_r²SCAN_eV": 0.11, "of_which_the_change_from_the_perfect_film_eV": 0.4, "shift_with_the_hole_eV": {"r²SCAN": 0.01, "LAK": 0.03, "HSE06": 0.02}}, {"line": "Ga 2p of atom 28", "is": "a metal with a share of the trapped electrons", "neighbours": "O at 1.88, 1.89 and 1.93 Å; nearest metal Zn at 2.51 Å", "from_the_defect_Å": 1.76, "in_the_perfect_film": "O at 1.82, 1.85, 1.86 and 1.93 Å; nearest metal Zn at 2.68 Å", "moved_from_there_Å": 0.14, "s_electrons_gained_in_r²SCAN": 0.08, "initial-state_shift_in_r²SCAN_eV": 0.3, "of_which_the_change_from_the_perfect_film_eV": 0.4, "shift_with_the_hole_eV": {"r²SCAN": -0.24, "LAK": -0.27, "HSE06": -0.25}}, {"line": "Zn 2p of atom 54", "is": "a metal with a share of the trapped electrons", "neighbours": "O at 1.94, 1.97 and 2.00 Å; nearest metal Ga at 2.51 Å", "from_the_defect_Å": 1.54, "in_the_perfect_film": "O at 1.89, 1.90, 1.99 and 2.09 Å; nearest metal Zn at 2.66 Å", "moved_from_there_Å": 1.34, "s_electrons_gained_in_r²SCAN": 0.06, "initial-state_shift_in_r²SCAN_eV": 1.05, "of_which_the_change_from_the_perfect_film_eV": 1.11, "shift_with_the_hole_eV": {"r²SCAN": 0.28, "LAK": 0.22, "HSE06": 0.26}}], "other_atoms_within_4_Å": {"columns": "the atom (and its neighbours), its distance from the defect in Å, its initial-state shift in r²SCAN, and the change in that from the perfect film, in eV", "rows": ["In 12 (4 O, was 5 O) 2.23 0.62 0.55", "In 16 (5 O, was 6 O) 2.41 0.30 0.42", "O 91 (InGaZn2) 2.63 0.41 -0.03", "O 164 (In2GaZn) 2.68 -0.27 0.18", "O 146 (Ga2Zn) 2.98 -0.16 0.15", "O 159 (InGaZn2) 3.00 0.21 0.03", "O 74 (InGa2) 3.09 -0.03 0.18", "O 109 (InGaZn) 3.11 -0.22 0.11", "O 169 (In2Ga) 3.21 0.20 0.34", "O 130 (InGaZn) 3.27 -0.23 -0.08", "O 95 (Ga2Zn) 3.34 0.39 0.16", "O 167 (In2Zn) 3.49 -0.35 0.24", "In 6 (5 O) 3.75 0.09 0.25", "Ga 29 (4 O) 3.77 0.16 0.11", "Zn 64 (4 O) 3.92 -0.12 0.06"]}, "initial-state_shifts_in_r²SCAN_of_the_cell's_98_O": {"mean_change_from_the_perfect_film_of_the_11_within_4_Å_eV": 0.15, "greatest_eV": {"here": 0.88, "at_the_same_sites_in_the_perfect_film": 0.83}, "number_over_+0.8_eV": {"here": 4, "at_the_same_sites_in_the_perfect_film": 3}}, "mean_seconds_for_one_hole_on_16_vCPUs,_with_the_last_two_starting_from_r²SCAN's_orbitals": {"the start in PBEsol": 308, "r²SCAN": 442, "LAK": 542, "HSE06": 3457}, "run_times": ["r²SCAN ground state, with core levels and field gradients, in VASP, 2 runs (170 to 171 atoms): 662 to 909 s each on 16 vCPUs (AMD EPYC, Intel Xeon).", "single points with a core hole in r²SCAN, then LAK, then HSE06, in VASP, 3 runs (170 atoms): 3,890 to 6,369 s each on 16 vCPUs (AMD EPYC, Intel Xeon).", "LAK ground state, with core levels and field gradients, in VASP (170 atoms): 1,073 s on 16 vCPUs (Intel Xeon).", "HSE06 ground state, with core levels and field gradients, in VASP (170 atoms): 3,310 s on 16 vCPUs (Intel Xeon)."]}